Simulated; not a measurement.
{"series": "exchange with a surface group, as the site's atoms change (reaction: GeH₄(g) + Cl* → H* + GeH₃Cl(g); crystal: Si; face: (001)-2×1; cover of the other sites: Cl)", "what_changes": "the site's atoms", "about": "These values are gathered from the members' own records, and the series may have further members that aren't given here. A pair of members is compared in the methods that have both. The methods disagree on it if two put it in opposite orders, each by more than any stated margin, and it's otherwise too close to tell if one is within that margin. Signs are counted likewise. A percentage is null where the mean size is within the margin. Agreement between methods doesn't show that they're right.", "quantities": [{"quantity": "the barrier from the lowest earlier minimum on the surface to the saddle, in eV", "methods_and_checks": [{"for": ["at a surface Ge atom next to Ge", "at a surface Ge atom next to Si"], "about": "Plane-wave PAW DFT on slabs in the DFT code, with no zero-point terms. A learned potential proposed the structures, r²SCAN+rVV10 converged them, and any other method is a single point on those. This sort of step hasn't been checked against measurements. Where 17 of our saddles' energies from the gas were set against experiments, mostly for small molecules on silicon and metals, r²SCAN+rVV10 was off by 0.38 eV on average (70% of their mean size), and too low in 16. On the same structures the error was 0.30 eV (55%) in rev-vdW-DF2, 0.28 eV (51%) in RPBE. RPBE has no dispersion term, so can put a state that dispersion binds, as it does a large adsorbed molecule, far too high. The methods' agreement is therefore also counted without it."}, {"for": ["at a surface Si atom"], "about": "Plane-wave PAW DFT on slabs in the DFT code, with no zero-point terms. A learned potential proposed the structures, r²SCAN+rVV10 converged them, and any other method is a single point on those. This sort of step hasn't been checked against measurements. Where 17 of our saddles' energies from the gas were set against experiments, mostly for small molecules on silicon and metals, r²SCAN+rVV10 was off by 0.38 eV on average (70% of their mean size), and too low in 16. On the same structures the error was 0.30 eV (55%) in rev-vdW-DF2, 0.28 eV (51%) in RPBE. RPBE has no dispersion term, so can put a state that dispersion binds, as it does a large adsorbed molecule, far too high. The methods' agreement is therefore also counted without it. A value “on a cluster” is a hybrid's on the slab, corrected to the named method on a cluster that is cut from it, and so isn't independent of that hybrid's."}], "members": [{"member": "at a surface Ge atom next to Ge", "r²SCAN+rVV10": 1.41, "HSE06-D3(BJ)": 1.39, "rev-vdW-DF2": 1.3, "RPBE": 1.98, "ωB97M-V": 1.42}, {"member": "at a surface Ge atom next to Si", "r²SCAN+rVV10": 1.4, "HSE06-D3(BJ)": 1.38, "rev-vdW-DF2": 1.29, "RPBE": 1.97, "ωB97M-V": 1.41}, {"member": "at a surface Si atom", "r²SCAN+rVV10": 1.62, "CCSD(T) on a cluster": 1.76, "HSE06-D3(BJ)": 1.57, "rev-vdW-DF2": 1.5, "RPBE": 2.07, "ωB97M-V": 1.66}], "agreement": {"margin": 0.03, "all methods but RPBE and CCSD(T) on a cluster": {"on_each_member's_sign": {"agree": 3, "disagree": 0}, "on_each_pair's_order": {"agree": 2, "disagree": 0, "too_close_to_tell": 1}}, "all methods": {"on_each_member's_sign": {"agree": 3, "disagree": 0}, "on_each_pair's_order": {"agree": 2, "disagree": 0, "too_close_to_tell": 1}}, "HSE06-D3(BJ) against r²SCAN+rVV10": {"on_each_member's_sign": {"agree": 3, "disagree": 0}, "on_each_pair's_order": {"agree": 2, "disagree": 0, "too_close_to_tell": 1}, "mean_difference": -0.03, "mean_absolute_difference_as_percent_of_the_mean_size": 2.0, "mean_absolute_difference_in_changes_between_members_as_percent_of_their_mean_size": 13.6}, "rev-vdW-DF2 against r²SCAN+rVV10": {"on_each_member's_sign": {"agree": 3, "disagree": 0}, "on_each_pair's_order": {"agree": 2, "disagree": 0, "too_close_to_tell": 1}, "mean_difference": -0.113, "mean_absolute_difference_as_percent_of_the_mean_size": 7.7, "mean_absolute_difference_in_changes_between_members_as_percent_of_their_mean_size": 4.5}, "ωB97M-V against r²SCAN+rVV10": {"on_each_member's_sign": {"agree": 3, "disagree": 0}, "on_each_pair's_order": {"agree": 2, "disagree": 0, "too_close_to_tell": 1}, "mean_difference": 0.02, "mean_absolute_difference_as_percent_of_the_mean_size": 1.4, "mean_absolute_difference_in_changes_between_members_as_percent_of_their_mean_size": 13.6}, "RPBE against r²SCAN+rVV10": {"on_each_member's_sign": {"agree": 3, "disagree": 0}, "on_each_pair's_order": {"agree": 2, "disagree": 0, "too_close_to_tell": 1}, "mean_difference": 0.53, "mean_absolute_difference_as_percent_of_the_mean_size": 35.9, "mean_absolute_difference_in_changes_between_members_as_percent_of_their_mean_size": 54.5}}}, {"quantity": "the largest rise on the whole way from the reactants to the products, any desorption included, in eV", "methods_and_checks": [{"for": ["at a surface Ge atom next to Ge", "at a surface Ge atom next to Si"], "about": "Plane-wave PAW DFT on slabs in the DFT code, with no zero-point terms. A learned potential proposed the structures, r²SCAN+rVV10 converged them, and any other method is a single point on those. This sort of step hasn't been checked against measurements. Where 17 of our saddles' energies from the gas were set against experiments, mostly for small molecules on silicon and metals, r²SCAN+rVV10 was off by 0.38 eV on average (70% of their mean size), and too low in 16. On the same structures the error was 0.30 eV (55%) in rev-vdW-DF2, 0.28 eV (51%) in RPBE. RPBE has no dispersion term, so can put a state that dispersion binds, as it does a large adsorbed molecule, far too high. The methods' agreement is therefore also counted without it."}, {"for": ["at a surface Si atom"], "about": "Plane-wave PAW DFT on slabs in the DFT code, with no zero-point terms. A learned potential proposed the structures, r²SCAN+rVV10 converged them, and any other method is a single point on those. This sort of step hasn't been checked against measurements. Where 17 of our saddles' energies from the gas were set against experiments, mostly for small molecules on silicon and metals, r²SCAN+rVV10 was off by 0.38 eV on average (70% of their mean size), and too low in 16. On the same structures the error was 0.30 eV (55%) in rev-vdW-DF2, 0.28 eV (51%) in RPBE. RPBE has no dispersion term, so can put a state that dispersion binds, as it does a large adsorbed molecule, far too high. The methods' agreement is therefore also counted without it. A value “on a cluster” is a hybrid's on the slab, corrected to the named method on a cluster that is cut from it, and so isn't independent of that hybrid's."}], "members": [{"member": "at a surface Ge atom next to Ge", "r²SCAN+rVV10": 1.41, "HSE06-D3(BJ)": 1.39, "rev-vdW-DF2": 1.3, "RPBE": 2.06, "ωB97M-V": 1.42}, {"member": "at a surface Ge atom next to Si", "r²SCAN+rVV10": 1.4, "HSE06-D3(BJ)": 1.38, "rev-vdW-DF2": 1.29, "RPBE": 2.05, "ωB97M-V": 1.41}, {"member": "at a surface Si atom", "r²SCAN+rVV10": 1.62, "CCSD(T) on a cluster": 1.76, "HSE06-D3(BJ)": 1.57, "rev-vdW-DF2": 1.5, "RPBE": 2.19, "ωB97M-V": 1.66}], "agreement": {"margin": 0.03, "all methods but RPBE and CCSD(T) on a cluster": {"on_each_member's_sign": {"agree": 3, "disagree": 0}, "on_each_pair's_order": {"agree": 2, "disagree": 0, "too_close_to_tell": 1}}, "all methods": {"on_each_member's_sign": {"agree": 3, "disagree": 0}, "on_each_pair's_order": {"agree": 2, "disagree": 0, "too_close_to_tell": 1}}, "HSE06-D3(BJ) against r²SCAN+rVV10": {"on_each_member's_sign": {"agree": 3, "disagree": 0}, "on_each_pair's_order": {"agree": 2, "disagree": 0, "too_close_to_tell": 1}, "mean_difference": -0.03, "mean_absolute_difference_as_percent_of_the_mean_size": 2.0, "mean_absolute_difference_in_changes_between_members_as_percent_of_their_mean_size": 13.6}, "rev-vdW-DF2 against r²SCAN+rVV10": {"on_each_member's_sign": {"agree": 3, "disagree": 0}, "on_each_pair's_order": {"agree": 2, "disagree": 0, "too_close_to_tell": 1}, "mean_difference": -0.113, "mean_absolute_difference_as_percent_of_the_mean_size": 7.7, "mean_absolute_difference_in_changes_between_members_as_percent_of_their_mean_size": 4.5}, "ωB97M-V against r²SCAN+rVV10": {"on_each_member's_sign": {"agree": 3, "disagree": 0}, "on_each_pair's_order": {"agree": 2, "disagree": 0, "too_close_to_tell": 1}, "mean_difference": 0.02, "mean_absolute_difference_as_percent_of_the_mean_size": 1.4, "mean_absolute_difference_in_changes_between_members_as_percent_of_their_mean_size": 13.6}, "RPBE against r²SCAN+rVV10": {"on_each_member's_sign": {"agree": 3, "disagree": 0}, "on_each_pair's_order": {"agree": 2, "disagree": 0, "too_close_to_tell": 1}, "mean_difference": 0.623, "mean_absolute_difference_as_percent_of_the_mean_size": 42.2, "mean_absolute_difference_in_changes_between_members_as_percent_of_their_mean_size": 36.4}}}, {"quantity": "the saddle's energy from the gas, in eV", "methods_and_checks": [{"for": ["at a surface Ge atom next to Ge", "at a surface Ge atom next to Si"], "about": "Plane-wave PAW DFT on slabs in the DFT code, with no zero-point terms. A learned potential proposed the structures, r²SCAN+rVV10 converged them, and any other method is a single point on those. This sort of step hasn't been checked against measurements. Where 17 of our saddles' energies from the gas were set against experiments, mostly for small molecules on silicon and metals, r²SCAN+rVV10 was off by 0.38 eV on average (70% of their mean size), and too low in 16. On the same structures the error was 0.30 eV (55%) in rev-vdW-DF2, 0.28 eV (51%) in RPBE. RPBE has no dispersion term, so can put a state that dispersion binds, as it does a large adsorbed molecule, far too high. The methods' agreement is therefore also counted without it."}, {"for": ["at a surface Si atom"], "about": "Plane-wave PAW DFT on slabs in the DFT code, with no zero-point terms. A learned potential proposed the structures, r²SCAN+rVV10 converged them, and any other method is a single point on those. This sort of step hasn't been checked against measurements. Where 17 of our saddles' energies from the gas were set against experiments, mostly for small molecules on silicon and metals, r²SCAN+rVV10 was off by 0.38 eV on average (70% of their mean size), and too low in 16. On the same structures the error was 0.30 eV (55%) in rev-vdW-DF2, 0.28 eV (51%) in RPBE. RPBE has no dispersion term, so can put a state that dispersion binds, as it does a large adsorbed molecule, far too high. The methods' agreement is therefore also counted without it. A value “on a cluster” is a hybrid's on the slab, corrected to the named method on a cluster that is cut from it, and so isn't independent of that hybrid's."}], "members": [{"member": "at a surface Ge atom next to Ge", "r²SCAN+rVV10": 1.27, "HSE06-D3(BJ)": 1.2, "rev-vdW-DF2": 1.17, "RPBE": 2.06, "ωB97M-V": 1.25}, {"member": "at a surface Ge atom next to Si", "r²SCAN+rVV10": 1.26, "HSE06-D3(BJ)": 1.19, "rev-vdW-DF2": 1.16, "RPBE": 2.05, "ωB97M-V": 1.25}, {"member": "at a surface Si atom", "r²SCAN+rVV10": 1.51, "CCSD(T) on a cluster": 1.63, "HSE06-D3(BJ)": 1.41, "rev-vdW-DF2": 1.39, "RPBE": 2.19, "ωB97M-V": 1.52}], "agreement": {"margin": 0.03, "all methods but RPBE and CCSD(T) on a cluster": {"on_each_member's_sign": {"agree": 3, "disagree": 0}, "on_each_pair's_order": {"agree": 2, "disagree": 0, "too_close_to_tell": 1}}, "all methods": {"on_each_member's_sign": {"agree": 3, "disagree": 0}, "on_each_pair's_order": {"agree": 2, "disagree": 0, "too_close_to_tell": 1}}, "HSE06-D3(BJ) against r²SCAN+rVV10": {"on_each_member's_sign": {"agree": 3, "disagree": 0}, "on_each_pair's_order": {"agree": 2, "disagree": 0, "too_close_to_tell": 1}, "mean_difference": -0.08, "mean_absolute_difference_as_percent_of_the_mean_size": 5.9, "mean_absolute_difference_in_changes_between_members_as_percent_of_their_mean_size": 12.0}, "rev-vdW-DF2 against r²SCAN+rVV10": {"on_each_member's_sign": {"agree": 3, "disagree": 0}, "on_each_pair's_order": {"agree": 2, "disagree": 0, "too_close_to_tell": 1}, "mean_difference": -0.107, "mean_absolute_difference_as_percent_of_the_mean_size": 7.9, "mean_absolute_difference_in_changes_between_members_as_percent_of_their_mean_size": 8.0}, "ωB97M-V against r²SCAN+rVV10": {"on_each_member's_sign": {"agree": 3, "disagree": 0}, "on_each_pair's_order": {"agree": 2, "disagree": 0, "too_close_to_tell": 1}, "mean_difference": -0.00667, "mean_absolute_difference_as_percent_of_the_mean_size": 1.0, "mean_absolute_difference_in_changes_between_members_as_percent_of_their_mean_size": 12.0}, "RPBE against r²SCAN+rVV10": {"on_each_member's_sign": {"agree": 3, "disagree": 0}, "on_each_pair's_order": {"agree": 2, "disagree": 0, "too_close_to_tell": 1}, "mean_difference": 0.753, "mean_absolute_difference_as_percent_of_the_mean_size": 55.9, "mean_absolute_difference_in_changes_between_members_as_percent_of_their_mean_size": 44.0}}}, {"quantity": "the adsorption energy, in eV", "methods_and_checks": [{"for": ["at a surface Ge atom next to Ge", "at a surface Ge atom next to Si"], "about": "Plane-wave PAW DFT on slabs in the DFT code, with no zero-point terms. A learned potential proposed the structures, r²SCAN+rVV10 converged them, and any other method is a single point on those. This sort of step hasn't been checked against measurements. Where 17 of our saddles' energies from the gas were set against experiments, mostly for small molecules on silicon and metals, r²SCAN+rVV10 was off by 0.38 eV on average (70% of their mean size), and too low in 16. On the same structures the error was 0.30 eV (55%) in rev-vdW-DF2, 0.28 eV (51%) in RPBE. RPBE has no dispersion term, so can put a state that dispersion binds, as it does a large adsorbed molecule, far too high. The methods' agreement is therefore also counted without it."}, {"for": ["at a surface Si atom"], "about": "Plane-wave PAW DFT on slabs in the DFT code, with no zero-point terms. A learned potential proposed the structures, r²SCAN+rVV10 converged them, and any other method is a single point on those. This sort of step hasn't been checked against measurements. Where 17 of our saddles' energies from the gas were set against experiments, mostly for small molecules on silicon and metals, r²SCAN+rVV10 was off by 0.38 eV on average (70% of their mean size), and too low in 16. On the same structures the error was 0.30 eV (55%) in rev-vdW-DF2, 0.28 eV (51%) in RPBE. RPBE has no dispersion term, so can put a state that dispersion binds, as it does a large adsorbed molecule, far too high. The methods' agreement is therefore also counted without it. A value “on a cluster” is a hybrid's on the slab, corrected to the named method on a cluster that is cut from it, and so isn't independent of that hybrid's."}], "members": [{"member": "at a surface Ge atom next to Ge", "r²SCAN+rVV10": -0.14, "HSE06-D3(BJ)": -0.19, "rev-vdW-DF2": -0.13, "RPBE": 0.08, "ωB97M-V": -0.16}, {"member": "at a surface Ge atom next to Si", "r²SCAN+rVV10": -0.14, "HSE06-D3(BJ)": -0.19, "rev-vdW-DF2": -0.13, "RPBE": 0.08, "ωB97M-V": -0.16}, {"member": "at a surface Si atom", "r²SCAN+rVV10": -0.11, "CCSD(T) on a cluster": -0.14, "HSE06-D3(BJ)": -0.17, "rev-vdW-DF2": -0.11, "RPBE": 0.12, "ωB97M-V": -0.14}], "agreement": {"margin": 0.03, "all methods but RPBE and CCSD(T) on a cluster": {"on_each_member's_sign": {"agree": 3, "disagree": 0}, "on_each_pair's_order": {"agree": 0, "disagree": 0, "too_close_to_tell": 3}}, "all methods": {"on_each_member's_sign": {"agree": 0, "disagree": 3}, "on_each_pair's_order": {"agree": 0, "disagree": 0, "too_close_to_tell": 3}}, "HSE06-D3(BJ) against r²SCAN+rVV10": {"on_each_member's_sign": {"agree": 3, "disagree": 0}, "on_each_pair's_order": {"agree": 0, "disagree": 0, "too_close_to_tell": 3}, "mean_difference": -0.0533, "mean_absolute_difference_as_percent_of_the_mean_size": 41.0, "mean_absolute_difference_in_changes_between_members_as_percent_of_their_mean_size": null}, "rev-vdW-DF2 against r²SCAN+rVV10": {"on_each_member's_sign": {"agree": 3, "disagree": 0}, "on_each_pair's_order": {"agree": 0, "disagree": 0, "too_close_to_tell": 3}, "mean_difference": 0.00667, "mean_absolute_difference_as_percent_of_the_mean_size": 5.1, "mean_absolute_difference_in_changes_between_members_as_percent_of_their_mean_size": null}, "ωB97M-V against r²SCAN+rVV10": {"on_each_member's_sign": {"agree": 3, "disagree": 0}, "on_each_pair's_order": {"agree": 0, "disagree": 0, "too_close_to_tell": 3}, "mean_difference": -0.0233, "mean_absolute_difference_as_percent_of_the_mean_size": 17.9, "mean_absolute_difference_in_changes_between_members_as_percent_of_their_mean_size": null}, "RPBE against r²SCAN+rVV10": {"on_each_member's_sign": {"agree": 0, "disagree": 3}, "on_each_pair's_order": {"agree": 0, "disagree": 0, "too_close_to_tell": 3}, "mean_difference": 0.223, "mean_absolute_difference_as_percent_of_the_mean_size": 171.8, "mean_absolute_difference_in_changes_between_members_as_percent_of_their_mean_size": null}}}, {"quantity": "the reaction energy, in eV", "methods_and_checks": [{"for": ["at a surface Ge atom next to Ge", "at a surface Ge atom next to Si"], "about": "Plane-wave PAW DFT on slabs in the DFT code, with no zero-point terms. A learned potential proposed the structures, r²SCAN+rVV10 converged them, and any other method is a single point on those. This sort of step hasn't been checked against measurements. Where 17 of our saddles' energies from the gas were set against experiments, mostly for small molecules on silicon and metals, r²SCAN+rVV10 was off by 0.38 eV on average (70% of their mean size), and too low in 16. On the same structures the error was 0.30 eV (55%) in rev-vdW-DF2, 0.28 eV (51%) in RPBE. RPBE has no dispersion term, so can put a state that dispersion binds, as it does a large adsorbed molecule, far too high. The methods' agreement is therefore also counted without it."}, {"for": ["at a surface Si atom"], "about": "Plane-wave PAW DFT on slabs in the DFT code, with no zero-point terms. A learned potential proposed the structures, r²SCAN+rVV10 converged them, and any other method is a single point on those. This sort of step hasn't been checked against measurements. Where 17 of our saddles' energies from the gas were set against experiments, mostly for small molecules on silicon and metals, r²SCAN+rVV10 was off by 0.38 eV on average (70% of their mean size), and too low in 16. On the same structures the error was 0.30 eV (55%) in rev-vdW-DF2, 0.28 eV (51%) in RPBE. RPBE has no dispersion term, so can put a state that dispersion binds, as it does a large adsorbed molecule, far too high. The methods' agreement is therefore also counted without it. A value “on a cluster” is a hybrid's on the slab, corrected to the named method on a cluster that is cut from it, and so isn't independent of that hybrid's."}], "members": [{"member": "at a surface Ge atom next to Ge", "r²SCAN+rVV10": 0.01, "HSE06-D3(BJ)": 0.03, "rev-vdW-DF2": 0.03, "RPBE": -0.17, "ωB97M-V": -0.03}, {"member": "at a surface Ge atom next to Si", "r²SCAN+rVV10": 0.02, "HSE06-D3(BJ)": 0.04, "rev-vdW-DF2": 0.04, "RPBE": -0.15, "ωB97M-V": -0.02}, {"member": "at a surface Si atom", "r²SCAN+rVV10": 0.25, "CCSD(T) on a cluster": 0.24, "HSE06-D3(BJ)": 0.28, "rev-vdW-DF2": 0.24, "RPBE": 0.03, "ωB97M-V": 0.24}], "agreement": {"margin": 0.03, "all methods but RPBE and CCSD(T) on a cluster": {"on_each_member's_sign": {"agree": 1, "disagree": 0, "too_close_to_tell": 2}, "on_each_pair's_order": {"agree": 2, "disagree": 0, "too_close_to_tell": 1}}, "all methods": {"on_each_member's_sign": {"agree": 0, "disagree": 1, "too_close_to_tell": 2}, "on_each_pair's_order": {"agree": 2, "disagree": 0, "too_close_to_tell": 1}}, "HSE06-D3(BJ) against r²SCAN+rVV10": {"on_each_member's_sign": {"agree": 1, "disagree": 0, "too_close_to_tell": 2}, "on_each_pair's_order": {"agree": 2, "disagree": 0, "too_close_to_tell": 1}, "mean_difference": 0.0233, "mean_absolute_difference_as_percent_of_the_mean_size": 25.0, "mean_absolute_difference_in_changes_between_members_as_percent_of_their_mean_size": 4.2}, "rev-vdW-DF2 against r²SCAN+rVV10": {"on_each_member's_sign": {"agree": 1, "disagree": 0, "too_close_to_tell": 2}, "on_each_pair's_order": {"agree": 2, "disagree": 0, "too_close_to_tell": 1}, "mean_difference": 0.01, "mean_absolute_difference_as_percent_of_the_mean_size": 17.9, "mean_absolute_difference_in_changes_between_members_as_percent_of_their_mean_size": 12.5}, "ωB97M-V against r²SCAN+rVV10": {"on_each_member's_sign": {"agree": 1, "disagree": 0, "too_close_to_tell": 2}, "on_each_pair's_order": {"agree": 2, "disagree": 0, "too_close_to_tell": 1}, "mean_difference": -0.03, "mean_absolute_difference_as_percent_of_the_mean_size": 32.1, "mean_absolute_difference_in_changes_between_members_as_percent_of_their_mean_size": 12.5}, "RPBE against r²SCAN+rVV10": {"on_each_member's_sign": {"agree": 0, "disagree": 0, "too_close_to_tell": 3}, "on_each_pair's_order": {"agree": 2, "disagree": 0, "too_close_to_tell": 1}, "mean_difference": -0.19, "mean_absolute_difference_as_percent_of_the_mean_size": 203.6, "mean_absolute_difference_in_changes_between_members_as_percent_of_their_mean_size": 20.8}}}]}